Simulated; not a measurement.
{"material": "amorphous SiO₂/largely crystalline HfO₂ with an oxide layer of 50% C and 50% Dy", "family": "dipole layers between amorphous silica and largely crystalline hafnia", "design": {"dopant": "Dy", "codopant": "C", "share": 50}, "added_cations_1e14_per_cm2": {"C": 3.63, "Dy": 3.63}, "method": "Learned potentials made this structure. NEP89 quenched the two films, and PET-MAD relaxed them, and then, with every mass set to 25 u, melted the middle of the stack at 5000 K, held it at 3200 K for 4.5 ps, cooled it to 1400 K in 9 ps and then to 100 K, and relaxed it. r²SCAN in our DFT code at 500 eV (PAW, Γ point, dipole correction) then relaxed it for up to 12 steps, towards 0.12 eV/Å. Atoms tagged 0 stayed where the potentials put them, and those tagged 2 moved as one body. The undoped stacks' and crystalline oxides' values were calculated beforehand in our DFT code, with the same PAW files. A threshold shift is the vacuum step of a blank, which is the same stack with a layer of HfO₂, less this stack's. The learned potential is poor for open 4f shells, so it melted Y in place of Dy, and only the DFT relaxation tells the two apart. There Dy is trivalent, with its 4f electrons held in the core, so their levels are left out of the gap. In trials with C alone, no chain of bonds joined the silica to the hafnia in 12 of 16 cells. The shift of such a cell is that of two separate faces with the oxide between them, and not of a bonded gate stack. About half of the carbon was free CO₂.", "check_against_measurements": "This method missed its check: for six elements, differences between mean shifts were 0.32 V off, where 0.25 was allowed and predicting no change gives 0.44. That supports a large change's direction, and not its size. The other quantities are unchecked. No measured shift was compared for C. Measured with Dy alone, in other stacks: about −0.25 V from a 1 nm cap, of which an unknown share reached the interface (Van Elshocht et al., Journal of Vacuum Science and Technology B 27, 209, 2009).", "limits": "There is no silicon channel, gate metal or fixed charge, and the layer was put at the interface by hand. The potentials have no explicit long-range electrostatics. PET-MAD's energies favour large dipoles more than r²SCAN's do, so it probably exaggerates differences between layers. The slab's free faces can set its gap. The melt's height is fixed by an assumed volume for each oxide, which the added thickness mostly repeats.", "note": "This is one small glass. Its step scatters from glass to glass by 0.6 to 1.2 V, depending on the layer, so only the mean of many is a prediction. A state's shares are as our DFT code divides it among the atoms, and another division would give other shares.", "caution": "Some of these results are doubtful; see the notes after them.", "zero_of_the_shifts": "The blank only adds HfO₂ to HfO₂, which should shift nothing, yet its vacuum step lies 0.26 ± 0.05 V from that of the stack with no layer, for an unknown cause. So the zero of these shifts is unsure by about that much, and those from the blank were mostly more negative than the measured ones.", "threshold_shift_of_all_cells_V": {"mean": -0.302, "standard_error": 0.087, "cells": 124, "mean_from_the_stack_with_no_layer": -0.033}, "r2SCAN": {"vacuum_step_hafnia_less_silica_eV": -0.99, "slab_gap_eV": 4.174, "highest_filled_state_shares": {"Si": 0.03, "O": 0.95, "Hf": 0.01, "C": 0.0, "Dy": 0.01}, "lowest_empty_state_shares": {"Si": 0.0, "O": 0.42, "Hf": 0.56, "C": 0.02, "Dy": 0.0}, "threshold_shift_V": -0.637, "largest_force_left_eV_per_angstrom": 0.198, "dopants": {"C": {"effective_coordination_number": 2.94, "oxygen_bond_angstrom": 1.284, "share_of_its_oxygens_on_Si": 0.0, "share_of_its_oxygens_on_Hf": 0.67}, "Dy": {"effective_coordination_number": 5.4, "oxygen_bond_angstrom": 2.277, "share_of_its_oxygens_on_Si": 0.38, "share_of_its_oxygens_on_Hf": 0.48}}, "Si_O_Si_bridges": 45, "oxygens_on_one_Si": 6, "O_O_bonds": 0}, "structure_from_the_learned_potentials": {"cell_angstrom": [10.5, 10.5, 30.0], "elements": "Si Si O O Si O O Si O Si Si Si O O O O Si Si O O O O Si O O O O O Si O Si O O O O O Si O Si O Si O O O O O O O O O Si O Si Si Si Si O Si O O O O O Si Si O O O O O O Si O O O O O O Hf O O O O O Hf O O Hf O Hf O O Hf O O O Hf Hf O Hf Hf O O Hf O O O O Hf Hf O Hf Hf Hf O O O O Hf O O O O O O O Hf O Hf Hf O O Hf O O O O Hf Hf Hf O Hf O O C C C Dy O O O O Dy O Dy O O O Dy O O C O O O O", "tags": "1001111011100101110100101010010110101001110001111110100011100001001110101122122121122222211111211212222112122221212111122211111121222121212111221111111111111111111111", "positions_angstrom": [[7.186, 4.498, 13.072], [10.06, 7.42, 6.414], [2.42, 7.739, 7.553], [3.693, 8.216, 9.912], [3.08, 2.021, 14.734], [0.547, 3.51, 9.483], [6.244, 5.785, 10.018], [6.4, 3.985, 6.961], [5.629, 10.244, 10.692], [2.51, 1.701, 11.962], [8.338, 2.472, 11.443], [7.18, 6.887, 6.108], [9.618, 8.591, 7.466], [4.089, 1.38, 12.047], [2.889, 2.609, 8.477], [0.665, 9.324, 9.996], [0.55, 3.604, 11.09], [7.574, 4.961, 9.59], [6.654, 5.325, 6.018], [0.169, 5.084, 11.587], [2.307, 5.9, 5.757], [6.117, 7.909, 5.377], [5.063, 5.31, 11.031], [0.992, 3.598, 6.951], [4.159, 4.313, 10.122], [8.722, 7.001, 5.548], [9.848, 7.599, 11.61], [6.251, 1.048, 8.525], [8.091, 9.01, 7.831], [5.776, 4.544, 12.26], [3.432, 8.661, 8.403], [1.96, 0.799, 10.754], [1.961, 1.55, 13.563], [0.709, 1.144, 8.398], [7.823, 3.673, 10.527], [4.889, 4.062, 7.53], [9.398, 6.08, 11.421], [2.571, 5.163, 8.231], [4.986, 8.916, 6.002], [1.939, 7.838, 11.807], [1.512, 0.069, 9.361], [0.356, 9.74, 12.71], [0.806, 8.001, 5.51], [0.138, 6.085, 7.175], [6.625, 2.439, 6.38], [6.133, 0.252, 13.31], [7.842, 1.11, 10.79], [8.269, 5.59, 12.526], [9.945, 2.523, 11.642], [8.818, 5.939, 9.902], [3.507, 7.94, 11.484], [2.778, 10.134, 8.396], [0.56, 8.685, 11.533], [1.266, 2.675, 8.286], [3.678, 4.028, 8.597], [6.469, 0.862, 6.9], [4.259, 6.532, 11.722], [5.055, 0.024, 12.182], [7.66, 2.874, 12.887], [7.447, 4.266, 8.16], [7.717, 10.283, 6.844], [4.834, 8.659, 7.609], [3.55, 8.438, 5.316], [6.872, 0.25, 9.817], [1.484, 5.181, 7.005], [7.299, 7.582, 7.594], [2.016, 3.213, 11.658], [7.791, 9.507, 9.328], [8.877, 3.961, 16.825], [5.354, 0.035, 5.975], [4.131, 9.139, 12.46], [2.321, 7.546, 5.938], [8.647, 7.235, 16.75], [2.001, 6.4, 18.68], [3.622, 4.338, 24.633], [6.067, 7.832, 24.681], [10.028, 9.488, 20.19], [6.386, 6.081, 22.869], [7.503, 0.833, 23.149], [3.558, 7.171, 15.711], [3.666, 6.077, 22.672], [9.545, 3.165, 19.739], [2.322, 7.806, 20.991], [8.92, 9.58, 22.672], [7.504, 4.332, 23.155], [8.874, 7.833, 24.629], [3.62, 0.833, 24.624], [2.255, 7.83, 23.15], [6.062, 0.828, 24.674], [3.746, 3.68, 17.002], [7.719, 0.74, 21.098], [3.555, 4.317, 18.934], [0.813, 8.214, 19.522], [5.764, 7.312, 15.771], [8.868, 0.835, 24.625], [2.077, 9.926, 15.812], [3.906, 9.506, 20.464], [10.168, 6.08, 24.258], [10.194, 6.632, 20.103], [2.255, 4.332, 23.155], [4.92, 9.578, 24.252], [6.385, 2.583, 22.866], [1.14, 9.581, 22.87], [3.344, 5.954, 20.381], [1.897, 4.438, 21.025], [6.066, 4.328, 24.684], [7.695, 4.475, 21.075], [8.914, 2.586, 22.672], [4.917, 6.079, 24.26], [2.252, 0.832, 23.153], [3.665, 2.588, 22.674], [10.394, 4.831, 20.598], [7.507, 7.83, 23.154], [5.742, 1.068, 18.086], [1.136, 6.08, 22.863], [3.958, 3.371, 14.674], [3.696, 1.872, 18.436], [2.469, 9.456, 18.983], [7.715, 2.557, 20.382], [8.872, 4.338, 24.63], [3.668, 9.578, 22.668], [1.135, 2.581, 22.863], [4.512, 10.274, 17.162], [7.45, 7.766, 21.005], [9.162, 1.23, 15.916], [5.766, 2.376, 19.834], [9.532, 2.448, 17.766], [5.639, 10.101, 19.66], [10.167, 9.58, 24.259], [3.915, 2.798, 20.357], [0.817, 7.828, 24.68], [0.811, 0.832, 24.682], [4.917, 2.581, 24.259], [8.184, 8.814, 18.248], [0.815, 4.328, 24.68], [7.833, 1.57, 18.525], [3.624, 7.831, 24.623], [6.414, 6.04, 20.433], [10.166, 2.581, 24.257], [2.391, 0.444, 17.54], [4.768, 7.353, 20.201], [8.098, 9.457, 20.218], [6.391, 9.579, 22.861], [8.914, 6.083, 22.672], [1.544, 5.335, 18.024], [4.672, 6.644, 15.979], [9.041, 8.102, 17.553], [7.325, 5.459, 16.603], [7.029, 0.491, 16.055], [0.628, 1.216, 17.882], [10.316, 8.315, 17.695], [4.813, 5.452, 16.492], [4.388, 9.264, 15.304], [8.671, 9.744, 15.138], [0.342, 10.454, 14.668], [6.871, 4.456, 14.622], [2.013, 5.009, 16.91], [4.182, 0.864, 14.732], [6.024, 2.17, 14.634], [6.821, 5.614, 18.663], [0.634, 4.626, 18.585], [8.264, 0.28, 15.717], [3.158, 0.875, 20.912], [2.376, 2.206, 16.187], [4.864, 4.686, 20.932], [5.554, 2.718, 16.816]]}, "structure_after_r2SCAN": {"cell_angstrom": [10.5, 10.5, 30.0], "elements": "Si Si O O Si O O Si O Si Si Si O O O O Si Si O O O O Si O O O O O Si O Si O O O O O Si O Si O Si O O O O O O O O O Si O Si Si Si Si O Si O O O O O Si Si O O O O O O Si O O O O O O Hf O O O O O Hf O O Hf O Hf O O Hf O O O Hf Hf O Hf Hf O O Hf O O O O Hf Hf O Hf Hf Hf O O O O Hf O O O O O O O Hf O Hf Hf O O Hf O O O O Hf Hf Hf O Hf O O C C C Dy O O O O Dy O Dy O O O Dy O O C O O O O", "tags": "1001111011100101110100101010010110101001110001111110100011100001001110101122122121122222211111211212222112122221212111122211111121222121212111221111111111111111111111", "positions_angstrom": [[7.174, 4.394, 13.056], [10.06, 7.42, 6.414], [2.42, 7.739, 7.553], [3.691, 8.197, 9.904], [3.224, 1.608, 14.612], [0.578, 3.514, 9.495], [6.246, 5.765, 10.019], [6.4, 3.985, 6.961], [5.615, 10.202, 10.651], [2.549, 1.636, 11.931], [8.362, 2.425, 11.399], [7.18, 6.887, 6.108], [9.618, 8.591, 7.466], [4.133, 1.335, 11.997], [2.889, 2.609, 8.477], [0.648, 9.307, 10.002], [0.573, 3.554, 11.107], [7.582, 4.944, 9.6], [6.654, 5.325, 6.018], [0.169, 5.02, 11.624], [2.307, 5.9, 5.757], [6.117, 7.909, 5.377], [5.064, 5.287, 11.029], [0.992, 3.598, 6.951], [4.153, 4.299, 10.12], [8.722, 7.001, 5.548], [9.896, 7.532, 11.635], [6.251, 1.048, 8.525], [8.091, 9.01, 7.831], [5.774, 4.508, 12.242], [3.432, 8.661, 8.403], [1.983, 0.763, 10.722], [2.025, 1.337, 13.492], [0.709, 1.144, 8.398], [7.835, 3.641, 10.508], [4.889, 4.062, 7.53], [9.403, 6.024, 11.46], [2.571, 5.163, 8.231], [4.986, 8.916, 6.002], [1.979, 7.944, 11.86], [1.495, 0.048, 9.35], [0.23, 9.734, 12.714], [0.806, 8.001, 5.51], [0.138, 6.085, 7.175], [6.625, 2.439, 6.38], [6.372, 0.331, 13.101], [7.875, 1.081, 10.717], [8.258, 5.522, 12.551], [9.968, 2.455, 11.6], [8.828, 5.91, 9.933], [3.537, 7.938, 11.479], [2.778, 10.134, 8.396], [0.54, 8.69, 11.555], [1.266, 2.675, 8.286], [3.678, 4.028, 8.597], [6.469, 0.862, 6.9], [4.239, 6.502, 11.715], [5.129, 0.01, 12.179], [7.697, 2.807, 12.842], [7.447, 4.266, 8.16], [7.717, 10.283, 6.844], [4.834, 8.659, 7.609], [3.55, 8.438, 5.316], [6.863, 0.223, 9.804], [1.484, 5.181, 7.005], [7.299, 7.582, 7.594], [2.031, 3.15, 11.687], [7.782, 9.478, 9.324], [8.71, 3.584, 16.727], [5.354, 0.035, 5.975], [4.262, 9.069, 12.473], [2.321, 7.546, 5.938], [8.498, 6.906, 16.725], [1.914, 5.807, 18.536], [3.495, 3.738, 24.528], [5.94, 7.232, 24.576], [10.172, 8.886, 20.226], [6.26, 5.48, 22.764], [7.377, 0.233, 23.044], [3.403, 6.633, 15.525], [3.539, 5.477, 22.568], [9.443, 2.544, 19.536], [2.224, 7.226, 20.861], [8.794, 8.98, 22.567], [7.378, 3.732, 23.05], [8.748, 7.233, 24.525], [3.494, 0.233, 24.519], [2.129, 7.23, 23.046], [5.936, 0.228, 24.569], [3.753, 3.213, 16.913], [7.624, 0.138, 20.957], [3.479, 3.778, 18.845], [0.788, 7.575, 19.354], [5.586, 6.946, 15.711], [8.742, 0.235, 24.52], [1.993, 9.48, 15.587], [3.664, 8.976, 20.367], [10.042, 5.48, 24.153], [10.089, 6.019, 19.924], [2.129, 3.732, 23.05], [4.794, 8.978, 24.148], [6.259, 1.983, 22.762], [1.014, 8.981, 22.766], [3.269, 5.36, 20.282], [1.777, 3.836, 20.906], [5.939, 3.728, 24.58], [7.597, 3.857, 20.958], [8.788, 1.986, 22.568], [4.791, 5.479, 24.156], [2.126, 0.232, 23.048], [3.538, 1.988, 22.569], [10.302, 4.206, 20.389], [7.38, 7.23, 23.049], [5.556, 0.476, 18.002], [1.01, 5.48, 22.759], [4.087, 2.968, 14.651], [3.501, 1.309, 18.396], [2.289, 8.955, 18.814], [7.587, 1.963, 20.221], [8.746, 3.738, 24.526], [3.542, 8.978, 22.563], [1.009, 1.981, 22.758], [4.242, 9.813, 16.98], [7.385, 7.169, 20.928], [8.477, 1.066, 15.56], [5.622, 1.767, 19.775], [9.294, 1.988, 17.511], [5.292, 9.585, 19.508], [10.041, 8.98, 24.155], [3.776, 2.223, 20.27], [0.69, 7.228, 24.576], [0.685, 0.232, 24.577], [4.791, 1.981, 24.154], [8.196, 8.41, 18.331], [0.689, 3.728, 24.576], [7.656, 1.085, 18.34], [3.498, 7.231, 24.518], [6.317, 5.467, 20.372], [10.04, 1.981, 24.152], [2.252, -0.061, 17.351], [4.676, 6.732, 20.093], [8.268, 8.849, 20.346], [6.265, 8.979, 22.756], [8.788, 5.483, 22.567], [1.473, 4.744, 17.87], [4.531, 6.206, 15.879], [8.973, 7.727, 17.531], [7.201, 5.169, 16.565], [6.733, -0.244, 16.031], [0.329, 0.685, 17.072], [10.257, 7.905, 17.59], [4.735, 5.048, 16.461], [4.137, 8.807, 15.129], [8.692, 9.371, 15.316], [0.21, 10.348, 14.734], [6.822, 4.25, 14.595], [1.941, 4.433, 16.757], [4.295, 0.427, 14.509], [6.214, 1.889, 14.666], [6.724, 5.024, 18.61], [0.571, 4.014, 18.426], [7.962, -0.168, 15.655], [2.91, 0.301, 20.853], [2.523, 1.691, 16.077], [4.758, 4.088, 20.86], [5.498, 2.211, 16.824]]}, "notes_on_the_results": {"known_limit": "Where our DFT code holds a lanthanide's 4f shell in the core, it uses pslibrary's PAW files with an added f projector. That projector was set by agreement with VASP, so a repeat in VASP isn't wholly independent. "}, "run_times": ["melt and quench of 2 cells with the learned potential PET-MAD, 64 runs (166 atoms): 3,417 to 6,874 s each on 4 vCPUs (AMD EPYC, Intel Xeon).", "r²SCAN relaxation in our DFT code, 124 runs (166 atoms): 164 to 922 s each on 16 vCPUs (AMD EPYC, Intel Xeon).", "HSE06 single point in our DFT code, 4 runs (166 atoms): 474 to 797 s each on 16 vCPUs (AMD EPYC, Intel Xeon)."]}